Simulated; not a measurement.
{"title": "Ga(C₂H₅)₃(g) → Ga(C₂H₅)₂* + C₂H₅*, at two bonded surface atoms (bare Al and bare As) on AlAs(110)", "sort": "dissociative adsorption", "process": "epitaxy on AlAs from the vapour, or its doping, pretreatment or contamination", "equation": "Ga(C₂H₅)₃(g) → Ga(C₂H₅)₂* + C₂H₅*", "surface": "AlAs(110): unreconstructed, and the face of cleavage rather than the usual one of growth. It is clean. The site is two bonded surface atoms (Al and As), which are bare. In the equation, * marks a group on the surface.", "molecules": ["triethylgallium"], "series": [{"series": "dissociative adsorption, as the reaction changes (crystal: AlAs; face: (110); cover of the other sites: none; at two bonded surface atoms (bare Al and bare As))", "what_changes": "the reaction", "here": "Ga(C₂H₅)₃(g) → Ga(C₂H₅)₂* + C₂H₅*"}, {"series": "dissociative adsorption, as the crystal changes (reaction: Ga(C₂H₅)₃(g) → Ga(C₂H₅)₂* + C₂H₅*; face: (110); cover of the other sites: none; site: two bonded surface atoms)", "what_changes": "the crystal", "here": "AlAs, at two bonded surface atoms (bare Al and bare As)"}, {"series": "dissociative adsorption, as the face changes (reaction: Ga(C₂H₅)₃(g) → Ga(C₂H₅)₂* + C₂H₅*; crystal: AlAs; cover of the other sites: none)", "what_changes": "the face", "here": "(110), at two bonded surface atoms (bare Al and bare As)"}], "method": {"slab": "The slab has 5 atomic layers, and was built at the bulk's r²SCAN+rVV10 lattice constants. Its lowest layer is held, as is the underside's ending of H. The top's reconstruction and cover were chosen, and weren't tested against others. For this record DFT relaxed all but the 24 held atoms of the slab's 72 (Al₃₀As₃₀H₁₂), in a periodic cell of 12.02 by 11.33 Å at 90° (1.36 nm²) that is 27.5 Å high.", "dft": "Plane-wave PAW DFT in our DFT code, with a cutoff of 510 eV (around which the plane waves fade out), a 2×2 mesh of k-points shifted from Γ by 0.5 and 0.5 of a step, Gaussian smearing of 0.02 eV and a dipole correction. Each gas is one molecule in a box, at the same cutoff. Structures were converged on r²SCAN+rVV10's own forces, to 0.03 eV/Å unless a doubt says otherwise, by our optimiser, in which a learned potential only chooses the next point. Each energy is then a single point with a search for lower electronic states, magnetic ones included. The values in HSE06-D3(BJ), rev-vdW-DF2, RPBE and ωB97M-V are such single points on r²SCAN+rVV10's structures, and not those methods' own minima or saddles. RPBE has no dispersion term, so can put a state that dispersion binds, as it does a large adsorbed molecule, far too high.", "search": "Paths were searched with the potential PET-MAD (PET-MAD-S 1.6, learned from r²SCAN without spin), with D3(BJ) added. From 2 choices of reacting atoms it relaxed 112 poses with the bonds half made, tried to climb from 20 of them to saddles, and drove the bonds from 10 other starts, and found 10 paths, repeats included. The choices were of these sorts: Ga(C₂H₅)₂ goes to the Al atom and C₂H₅ to the As atom; Ga(C₂H₅)₂ goes to the As atom and C₂H₅ to the Al atom. 4 of the lowest paths were then tried in DFT. The record gives one that runs downhill from the gas if there is one, and otherwise the lowest, preferring those without side reactions. Each saddle has a negative curvature in DFT, and was followed down on both sides. A lower path, or another reaction altogether, may exist. Any barrier between the gas and the path's start wasn't searched for in DFT.", "zero_point_terms": "They are harmonic, from the vibrations of 20 atoms at and around the reacting bonds, with all the others held. Each is for r²SCAN+rVV10's own states, and needn't suit a method whose value is between others. None is given for a value whose free molecule isn't wholly among those atoms.", "warnings": "The optimiser's points go through the program's interface for dynamics, which can warn of a trajectory's energy whenever the search jumps to an unrelated structure. A real change of electronic state at a given structure shows against its single point, and is then listed as a doubt."}, "known_errors": ["This sort of step missed our check against measurements. Against 3 measured activation energies of hydrides' and HCl's sticking on Si(001) and Ge(001), with zero-point terms added and the lowest of our mechanisms for each, r²SCAN+rVV10 was off by 0.33 eV on average (98% of their mean size), and too low in each. On the same structures the error was 0.26 eV (77%) in HSE06-D3(BJ), 0.21 eV (62%) in rev-vdW-DF2, 0.19 eV (57%) in RPBE. An apparent activation energy of sticking is only a rough measure of the saddle's energy from the gas.", "In 94 random steps of this kind, a second search with two to four times the tries found a path more than 0.1 eV lower, or one with no barrier, in 6, where barriers averaged 1.0 eV. Six slower ones hadn't ended, and neither search can find a mechanism that wasn't among its routes.", "On our structures, mostly of non-metals, VASP's single points repeated 133 of r²SCAN+rVV10's barriers to 0.008 eV on average (1% of their mean size), and 159 reaction energies to 0.012 eV (1%). A finer k-mesh moved such values by under 0.01 eV on average (under 1%), and by 0.17 eV at most.", "Energies are electronic ones, extrapolated to no smearing, with no zero-point, thermal or entropy terms and no spin–orbit coupling. They hold for this slab and coverage, and the slab's size wasn't varied for this case."], "doubts": ["Some of these results are doubtful; see the notes after them."], "reacting_bonds": {"site_and_mechanism": "Ga(C₂H₅)₂ goes to the As atom and C₂H₅ to the Al atom", "bonds_to_form": ["Ga73–As4", "C74–Al8"], "bonds_to_break": ["Ga73–C74"]}, "outcome": "One saddle was found on the path.", "values": [{"quantity": "barrier", "definition": "The energy of the saddle less that of the adsorbed complex. The path itself starts 0.22 eV above the latter, and no barrier between those two was calculated.", "eV": {"r²SCAN+rVV10": 0.23, "HSE06-D3(BJ)": 0.3, "rev-vdW-DF2": 0.21, "RPBE": -0.07, "ωB97M-V": 0.22}, "agreement": "The slab's 4 methods with dispersion span 0.09 eV, or 39% of r²SCAN+rVV10's value. RPBE, without dispersion, has the opposite sign to r²SCAN+rVV10.", "zero_point_term_to_add_eV": {"r²SCAN+rVV10": 0.02}}, {"quantity": "saddle's energy from the gas", "definition": "The energy of the saddle less that of the reactants apart. It's negative where the saddle lies below the gas's level.", "eV": {"r²SCAN+rVV10": -1.34, "HSE06-D3(BJ)": -1.52, "rev-vdW-DF2": -1.13, "RPBE": -0.02, "ωB97M-V": -1.35}, "agreement": "The slab's 4 methods with dispersion agree on the sign, and span 0.39 eV, or 29% of r²SCAN+rVV10's value."}, {"quantity": "reverse barrier", "definition": "The energy of the saddle less that of the path's end.", "eV": {"r²SCAN+rVV10": 0.56, "HSE06-D3(BJ)": 0.68, "rev-vdW-DF2": 0.57, "RPBE": 0.31, "ωB97M-V": 0.66}, "agreement": "The slab's 4 methods with dispersion span 0.12 eV, or 21% of r²SCAN+rVV10's value.", "zero_point_term_to_add_eV": {"r²SCAN+rVV10": 0.01}}, {"quantity": "largest rise", "definition": "Each method's own largest rise from one state to a later one, between the reactants and the products, among the states that it calculated. In r²SCAN+rVV10 it's from the adsorbed complex to the saddle.", "eV": {"r²SCAN+rVV10": 0.23, "HSE06-D3(BJ)": 0.3, "rev-vdW-DF2": 0.22, "RPBE": 0.04, "ωB97M-V": 0.22}, "agreement": "The slab's 4 methods with dispersion span 0.08 eV, or 35% of r²SCAN+rVV10's value.", "zero_point_term_to_add_eV": {"r²SCAN+rVV10": 0.02}}, {"quantity": "adsorption energy", "definition": "The energy of the adsorbed complex less that of the reactants apart. It's negative where the gas binds, before it reacts. Only places near the reacting sites were searched.", "eV": {"r²SCAN+rVV10": -1.57, "HSE06-D3(BJ)": -1.82, "rev-vdW-DF2": -1.33, "RPBE": 0.04, "ωB97M-V": -1.57}, "agreement": "The slab's 4 methods with dispersion agree on the sign, and span 0.49 eV, or 31% of r²SCAN+rVV10's value. RPBE, without dispersion, has the opposite sign to r²SCAN+rVV10."}, {"quantity": "reaction energy", "definition": "The energy of the path's end less that of the reactants apart. It's negative where the step releases energy. The product is the minimum in which this path ends, and may not be the lowest.", "eV": {"r²SCAN+rVV10": -1.9, "HSE06-D3(BJ)": -2.2, "rev-vdW-DF2": -1.7, "RPBE": -0.34, "ωB97M-V": -2.01}, "agreement": "The slab's 4 methods with dispersion agree on the sign, and span 0.50 eV, or 26% of r²SCAN+rVV10's value. RPBE, without dispersion, has the same sign as r²SCAN+rVV10."}, {"quantity": "reaction energy to the lowest product found", "definition": "The same equation's energy, to the lowest product of a separate search over sites and conformers, which a learned potential proposed and DFT relaxed. No path to that product was calculated. This case's series take this value. Its route or site, before it relaxed: Ga(C₂H₅)₂ goes to the As atom and C₂H₅ to the Al atom. In it As4 is bonded to Al7, Al16, Ga73 and Al8; Al8 is bonded to C74, As5, As20 and As4; Ga73 is bonded to C88, C81, As4 and As6; C74 is bonded to H79, H80, C75 and Al8.", "eV": {"r²SCAN+rVV10": -2.07, "HSE06-D3(BJ)": -2.34, "rev-vdW-DF2": -1.82, "RPBE": -0.53, "ωB97M-V": -2.09}, "agreement": "The slab's 4 methods with dispersion agree on the sign, and span 0.52 eV, or 25% of r²SCAN+rVV10's value. RPBE, without dispersion, has the same sign as r²SCAN+rVV10."}], "rate_constants": {"about": "log₁₀ of rates in s⁻¹ over one saddle at one site, by harmonic transition-state theory. Each takes its method's energies, and r²SCAN+rVV10's quantum vibrations of the atoms that the zero-point terms cover, with those under 50 cm⁻¹ raised to that. The spread is that of the methods with dispersion. It isn't the whole error, since tunnelling, other paths, anharmonic motion and the other atoms' entropy are left out. None is given where a barrier is too low for the theory, or from a molecule that the method binds by under 3kT. They haven't been checked against measurements, and aren't rates of growth or etching.", "tables": [{"of": "From the adsorbed complex over the saddle. The molecule can desorb instead, so this doesn't rank gases by how readily they react.", "rates": [{"celsius": 400, "log10_per_second": {"r²SCAN+rVV10": 10.7, "HSE06-D3(BJ)": 10.2, "rev-vdW-DF2": 10.9, "RPBE": null, "ωB97M-V": 10.8}, "spread_in_decades": 0.7}, {"celsius": 550, "log10_per_second": {"r²SCAN+rVV10": 11.1, "HSE06-D3(BJ)": 10.6, "rev-vdW-DF2": 11.2, "RPBE": null, "ωB97M-V": 11.1}, "spread_in_decades": 0.6}, {"celsius": 700, "log10_per_second": {"r²SCAN+rVV10": 11.3, "HSE06-D3(BJ)": 10.9, "rev-vdW-DF2": 11.4, "RPBE": null, "ωB97M-V": 11.4}, "spread_in_decades": 0.5}]}, {"of": "Backwards from the path's end over the saddle.", "rates": [{"celsius": 400, "log10_per_second": {"r²SCAN+rVV10": 7.8, "HSE06-D3(BJ)": 6.8, "rev-vdW-DF2": 7.7, "RPBE": 9.6, "ωB97M-V": 7.0}, "spread_in_decades": 1.0}, {"celsius": 550, "log10_per_second": {"r²SCAN+rVV10": 8.5, "HSE06-D3(BJ)": 7.8, "rev-vdW-DF2": 8.4, "RPBE": 10.0, "ωB97M-V": 7.9}, "spread_in_decades": 0.7}, {"celsius": 700, "log10_per_second": {"r²SCAN+rVV10": 9.1, "HSE06-D3(BJ)": 8.4, "rev-vdW-DF2": 9.0, "RPBE": 10.3, "ωB97M-V": 8.6}, "spread_in_decades": 0.7}]}]}, "notes": ["In the potential, 4 of the 10 paths that were found reached the product with no saddle."], "states": {"about": "All of these are r²SCAN+rVV10's, unless a key names another method. An atom's number is its place in the cell, and a bonded neighbour is any atom within about 1.3 times the sum of the covalent radii, which at a saddle can be a mere contact. Energies count from the surface before the step, with any arriving gas far away. An imaginary wavenumber is from DFT's curvature along a direction that the optimiser's model gave, so its size is a lower limit. A slab's gap and edges are those of the whole thin slab at its k-points, surface states and underside included, so they aren't the material's own. Those points omit Γ, so they can overstate even the slab's gap, and serve only to compare states. Where a molecule has no bound empty level, its LUMO is a state of its box. The dipole is the whole cell's, and is positive where its positive end is on top.", "in_order": [{"state": "the surface before the step", "is": "a minimum", "bonded_neighbours_Å": {"As4": "Al7 2.41, Al8 2.41, Al16 2.46", "Al8": "As5 2.41, As20 2.41, As4 2.41"}, "bader_charges_e": {"As4": -1.93, "Al8": 1.97}, "gap_eV": {"r²SCAN+rVV10": 1.86, "HSE06-D3(BJ)": 2.21}, "band_edges_from_the_vacuum_eV": {"r²SCAN+rVV10": {"highest_filled": -5.81, "lowest_empty": -3.95}, "HSE06-D3(BJ)": {"highest_filled": -6.01, "lowest_empty": -3.8}}, "dipole_e_Å": 0.06}, {"state": "the arriving gas", "is": "a molecule of GaC₆H₁₅", "lengths_Å": {"Ga73–C74": 1.97}, "bonded_neighbours_Å": {"Ga73": "C81 1.97, C74 1.97, C88 1.97", "C74": "H79 1.09, H80 1.10, C75 1.53, Ga73 1.97"}, "bader_charges_e": {"Ga73": 1.27, "C74": -0.36}, "homo_lumo_gap_eV": {"r²SCAN+rVV10": 4.66, "HSE06-D3(BJ)": 5.38}}, {"state": "the adsorbed complex", "is": "a minimum off the path, the lowest that was found with the gas whole, which may lie at another site", "energy_eV": -1.57, "lengths_Å": {"Ga73–C74": 2.04, "Ga73–As4": 2.61, "C81–Al2": 2.51}, "bonded_neighbours_Å": {"Al2": "As10 2.43, As11 2.44, As14 2.46, C81 2.51", "As4": "Al8 2.43, Al7 2.43, Al16 2.49, Ga73 2.61", "Ga73": "C88 1.98, C74 2.04, C81 2.05, As4 2.61", "C74": "H80 1.10, H79 1.11, C75 1.52, Ga73 2.04, Al1 2.53", "C81": "H86 1.10, H87 1.10, C82 1.52, Ga73 2.05, Al2 2.51"}, "bader_charges_e": {"Al2": 2.07, "As4": -1.89, "Ga73": 1.22, "C74": -0.43, "C81": -0.44, "sum over the atoms from the gas": -0.29}, "gap_eV": {"r²SCAN+rVV10": 1.92, "HSE06-D3(BJ)": 2.28}, "dipole_e_Å": 0.34, "other_bonds_since_the_reactants": "Al1–C74 and Al2–C81 formed"}, {"state": "the path's start", "is": "a minimum", "energy_eV": -1.35, "lengths_Å": {"Ga73–As4": 2.56, "C74–Al8": 2.11, "Ga73–C74": 2.3}, "bonded_neighbours_Å": {"As4": "Al7 2.40, Al16 2.43, Al8 2.50, Ga73 2.56", "Al8": "C74 2.11, As5 2.45, As20 2.46, As4 2.50, Ga73 2.79", "Ga73": "C88 1.97, C81 1.97, C74 2.30, As4 2.56, Al8 2.79", "C74": "H80 1.09, H79 1.11, C75 1.53, Al8 2.11, Ga73 2.30"}, "bader_charges_e": {"As4": -1.92, "Al8": 2.16, "Ga73": 1.2, "C74": -0.74, "sum over the atoms from the gas": -0.22}, "gap_eV": {"r²SCAN+rVV10": 1.86, "HSE06-D3(BJ)": 2.22}, "dipole_e_Å": 0.42, "other_bonds_since_the_reactants": "Al8–Ga73 formed"}, {"state": "the saddle", "is": "a saddle", "energy_eV": -1.34, "lengths_Å": {"Ga73–As4": 2.48, "C74–Al8": 2.04, "Ga73–C74": 2.58}, "angles_deg": {"C74–Ga73–As4": 93, "Ga73–C74–Al8": 77}, "imaginary_wavenumber_per_cm": 37, "bonded_neighbours_Å": {"As4": "Al7 2.40, Al16 2.43, Al8 2.50, Ga73 2.48", "Al8": "C74 2.04, As5 2.46, As20 2.47, As4 2.50", "Ga73": "C81 1.97, C88 1.97, As4 2.48", "C74": "H80 1.09, H79 1.11, C75 1.53, Al8 2.04"}, "bader_charges_e": {"As4": -1.9, "Al8": 2.17, "Ga73": 1.18, "C74": -0.75, "sum over the atoms from the gas": -0.26}, "gap_eV": {"r²SCAN+rVV10": 1.86, "HSE06-D3(BJ)": 2.22}, "dipole_e_Å": 0.45}, {"state": "the path's end", "is": "a minimum", "energy_eV": -1.9, "lengths_Å": {"Ga73–As4": 2.41, "C74–Al8": 1.98, "Ga73–C74": 4.18}, "bonded_neighbours_Å": {"As4": "Ga73 2.41, Al7 2.42, Al16 2.46, Al8 2.54", "Al8": "C74 1.98, As5 2.46, As20 2.47, As4 2.54", "Ga73": "C88 1.96, C81 1.99, As4 2.41", "C74": "H80 1.10, H79 1.10, C75 1.53, Al8 1.98"}, "bader_charges_e": {"As4": -1.76, "Al8": 2.17, "Ga73": 1.12, "C74": -0.67, "sum over the atoms from the gas": -0.44}, "gap_eV": {"r²SCAN+rVV10": 1.91, "HSE06-D3(BJ)": 2.28}, "dipole_e_Å": 0.51}]}, "structures": {"about": "Positions in Å of the reacting groups and the atoms that hold them, with the vacuum along +z. The slab is periodic in its plane, so two bonded atoms may be printed a cell apart. The minima and saddles are r²SCAN+rVV10's.", "the path's start": "As4 1.98 4.10 15.33; As5 6.01 4.00 15.50; Al7 -0.07 5.24 14.83; Al8 4.07 5.46 15.24; Al16 2.04 2.72 13.33; As20 4.01 7.00 13.32; Ga73 2.74 4.92 17.63; C74 4.10 6.65 16.97; C75 4.98 6.59 18.23; H76 5.42 7.57 18.43; H77 4.42 6.29 19.12; H78 5.80 5.87 18.10; H79 4.73 7.18 16.22; H80 3.28 7.37 17.09; C81 3.77 3.51 18.53; C82 3.45 3.43 20.03; H83 4.04 2.65 20.52; H84 3.66 4.36 20.55; H85 2.40 3.19 20.20; H86 3.52 2.57 18.03; H87 4.83 3.68 18.37; C88 1.23 6.01 18.28; C89 0.09 5.18 18.85; H90 -0.76 5.80 19.14; H91 -0.28 4.44 18.13; H92 0.40 4.62 19.74; H93 1.62 6.71 19.03; H94 0.88 6.65 17.45", "the saddle": "As4 1.98 4.14 15.25; As5 6.01 3.98 15.49; Al7 -0.11 5.25 14.81; Al8 4.08 5.49 15.31; Al16 2.03 2.69 13.30; As20 4.02 7.00 13.35; Ga73 2.56 4.56 17.62; C74 4.05 6.58 17.03; C75 4.91 6.36 18.28; H76 5.29 7.30 18.67; H77 4.35 5.88 19.09; H78 5.77 5.71 18.07; H79 4.60 7.33 16.42; H80 3.13 7.13 17.27; C81 3.72 3.18 18.42; C82 3.58 3.10 19.94; H83 4.22 2.31 20.35; H84 3.86 4.03 20.43; H85 2.55 2.87 20.25; H86 3.43 2.24 17.95; H87 4.75 3.36 18.12; C88 1.17 5.69 18.44; C89 0.02 4.85 19.00; H90 -0.77 5.48 19.41; H91 -0.44 4.22 18.23; H92 0.36 4.18 19.79; H93 1.64 6.29 19.22; H94 0.81 6.40 17.68", "the path's end": "As4 2.04 4.21 15.20; As5 6.02 4.00 15.51; Al7 -0.13 5.22 14.84; Al8 4.15 5.60 15.37; Al16 2.03 2.72 13.24; As20 4.02 7.00 13.34; Ga73 2.15 2.69 17.06; C74 3.93 6.48 17.13; C75 3.72 5.48 18.27; H76 3.64 5.96 19.25; H77 2.78 4.92 18.14; H78 4.53 4.75 18.33; H79 4.84 7.06 17.33; H80 3.11 7.20 17.10; C81 3.71 1.46 17.11; C82 4.56 1.47 18.37; H83 5.31 0.67 18.35; H84 5.10 2.41 18.47; H85 3.96 1.33 19.27; H86 3.22 0.48 16.99; H87 4.33 1.68 16.23; C88 0.63 2.46 18.27; C89 -0.18 1.26 17.78; H90 -1.05 1.05 18.41; H91 -0.58 1.44 16.77; H92 0.41 0.34 17.75; H93 0.98 2.28 19.29; H94 0.01 3.36 18.29"}, "notes_on_the_results": {"doubts": ["Another proposed path, which might be lower, came to nothing in DFT. The path has a hump, at which no saddle was found."]}, "run_times": ["relaxations with the learned potential PET-MAD and D3(BJ) (72 atoms): 16 s on 8 vCPUs (AMD EPYC).", "search for the step's paths with the learned potential PET-MAD and D3(BJ) (94 atoms): 2,764 s on 16 vCPUs (AMD EPYC).", "r²SCAN+rVV10 relaxation in our DFT code, with the learned potential PET-MAD choosing the steps, 7 runs (72 to 94 atoms): 48 to 226 s each on 16 vCPUs (AMD EPYC, Intel Xeon).", "r²SCAN+rVV10 single point in our DFT code, with a search for lower electronic states, 10 runs (72 to 94 atoms): 77 to 244 s each on 16 vCPUs (AMD EPYC, AMD EPYC 9755, Intel Xeon).", "r²SCAN+rVV10 relaxation of a molecule in our DFT code, with the learned potential PET-MAD choosing the steps (22 atoms): 70 s on 8 vCPUs (AMD EPYC).", "r²SCAN+rVV10 single point of a molecule in our DFT code, with a search for lower electronic states (22 atoms): 33 s on 8 vCPUs (AMD EPYC).", "r²SCAN+rVV10 search for saddles and their ends in our DFT code, with the learned potential PET-MAD choosing the steps (94 atoms): 5,724 s on 16 vCPUs (Intel Xeon).", "search for the lowest product with the learned potential PET-MAD and D3(BJ) (94 atoms): 420 s on 16 vCPUs (AMD EPYC).", "rev-vdW-DF2 single point in our DFT code, with a search for lower electronic states, 2 runs (72 to 94 atoms): 54 to 107 s each on 16 vCPUs (AMD EPYC, Intel Xeon).", "RPBE single point in our DFT code, with a search for lower electronic states, 2 runs (72 to 94 atoms): 41 to 60 s each on 16 vCPUs (AMD EPYC).", "HSE06-D3(BJ) single point in our DFT code, with a search for lower electronic states (94 atoms): 27 s on one H100.", "ωB97M-V single point in our DFT code, with a search for lower electronic states (94 atoms): 63 s on one H100.", "rev-vdW-DF2 single point of a molecule in our DFT code, with a search for lower electronic states (22 atoms): 21 s on 8 vCPUs (AMD EPYC).", "RPBE single point of a molecule in our DFT code, with a search for lower electronic states (22 atoms): 14 s on 8 vCPUs (AMD EPYC).", "HSE06-D3(BJ) single point of a molecule in our DFT code, with a search for lower electronic states (22 atoms): 16 s on one H200.", "ωB97M-V single point of a molecule in our DFT code, with a search for lower electronic states (22 atoms): 17 s on one H200.", "HSE06-D3(BJ) single point in our DFT code, with a search for lower electronic states (72 atoms): 22 s on one H200.", "ωB97M-V single point in our DFT code, with a search for lower electronic states (72 atoms): 50 s on one H200.", "rev-vdW-DF2 single points on 4 structures in our DFT code, with a search for lower electronic states (94 atoms): 496 s on 16 vCPUs (AMD EPYC).", "RPBE single points on 4 structures in our DFT code, with a search for lower electronic states (94 atoms): 299 s on 16 vCPUs (AMD EPYC).", "HSE06-D3(BJ) single points on 4 structures in our DFT code, with a search for lower electronic states (94 atoms): 123 s on one H100.", "ωB97M-V single points on 4 structures in our DFT code, with a search for lower electronic states (94 atoms): 279 s on one H100.", "r²SCAN+rVV10 force constants by finite differences in our DFT code, 5 runs (72 to 94 atoms): 349 to 2,465 s each on 16 vCPUs (AMD EPYC, Intel Xeon).", "r²SCAN+rVV10 force constants by finite differences in our DFT code (22 atoms): 732 s on 8 vCPUs (AMD EPYC)."]}